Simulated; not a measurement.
{"step": "Ir(MeCp)(chd)* + O* → Ir(cyclo[CH2CHCHCHCHCH])(MeCp)* + OH*", "covered_by": "O*, 8 in the cell, or 5.0 a nm²", "abbreviations": {"MeCp": "methylcyclopentadienyl, C6H7", "chd": "1,3-cyclohexadiene, C6H8"}, "face": "Ir(111)", "about": "Part of a network of reactions for the thermal atomic layer deposition of Ir on itself. The slab was cut from the crystal at rev-vdW-DF2's lattice (a = 3.859 Å), and is 11.1 Å thick, with its lowest 67% of atoms held. In rev-vdW-DF2's tests of this slab with Cl, CO and an adatom, a finer k-mesh than the energies' moved an energy of adsorption by up to 0.02 eV (1.0%), a wider cell (where the site was the same) by 0.05 eV (2.3%), and more held layers by 0.06 eV (2.9%), where the percentages are of those energies' mean size.", "method": "Plane-wave PAW DFT in our DFT code. rev-vdW-DF2 made the structures and vibrations, from starts that learned potentials proposed, and r²SCAN+rVV10, optB88-vdW and RPBE are single points on those structures. optB88-vdW is close kin to rev-vdW-DF2, so their agreement shows little. RPBE has no dispersion, so it binds large fragments too weakly, to the slab and to each other. A star marks what is adsorbed. Energies are electronic, with no zero-point energy unless they say so. PET-MAD ran with D3 dispersion. The slab is Ir150, with its lowest 100 atoms held, in a cell of 1.61 nm² by 32.5 Å, with a dipole correction. Its k-mesh is 2×2 shifted for structures and 3×3 shifted for energies, which are extrapolated from a Gaussian smearing of 0.2 eV. Each energy had a search for lower electronic states. rev-vdW-DF2's also tested for a magnet, and the other methods have spin only where it found one. In a bond or a structure the slab's atoms are marked (s) and the layer's (l), and z is from the slab's highest atom under the layer alone. Atoms count as bonded within 1.22 times the sum of their covalent radii plus 0.1 Å, and hollows of different stacking aren't told apart. Wavenumbers are with the slab held still, so by the reduced mass the stretch of a bond to one of its atoms is too low, by up to about half where that atom is much the lighter. The layer is held still too, so the stretch of a heavy atom's bond to one of its light atoms can be several times too low. The layer's copies are spectators, and whatever the equation names is added to them. Every structure has that same count, which stay whole on the slab but are arranged anew, and its energy is taken against the layer alone, as its own search arranged it, which needn't be the lowest way. What is added can squeeze the spectators into the rest of a small cell, which can cost more than on a wide face at this coverage. Only a metal atom that is added, bare or in a complex, may bond to spectators, and not if one of its ligands is their like. Any other bond to one counts as another species, and so as another step. Whether such a layer would form, or last at a process's temperature, isn't tested here. Each reactant and product is at its lowest found, in a cell of its own with the whole layer. But Ir(MeCp)(chd)* was sought by landing the free molecule, so a lower form may lie behind a barrier. A path may pass through such a form, and the values still count from the given one.", "the_layer_alone_in_rev-vdW-DF2": {"copies_by_their_bonds": {"O to 3 Ir": 8}}, "search": "The learned potential PET-MAD began 18 scans and 40 guesses with the bonds half made, tried tops in 112 further arrangements of the spectators, and refined the lowest. A further search put DFT's top on the clean face among the spectators. DFT tried only the lowest few paths, and a lower one may exist. Moves between sites, of the spectators too, are taken to be faster than the step.", "known_errors": ["Against 15 barriers of small molecules on Ru, Rh, Ir and NiAl, derived from measurements (three are those of functionals that match molecular beams, one of them RPBE), the mean absolute error was 0.41 eV (46% of the mean size) in rev-vdW-DF2, 0.50 (55%) in r²SCAN+rVV10, 0.35 (39%) in optB88-vdW and 0.16 (18%) in RPBE. On average rev-vdW-DF2 put the 7 from the gas 0.56 eV (77%) too low, the 5 splittings on the surface 0.29 eV (31%) too low and the 3 recombinations 0.28 eV (22%) too high. In rev-vdW-DF2, 29 differences between them of over 0.2 eV (0.87 on average) were 58% off, and 86% had the right sign. So rev-vdW-DF2 missed our pass mark (0.2 eV and 25%, with differences under 50% off and 85% right in sign). RPBE met it. Trends between faces are barely tested. No measured case had a halogen, a precursor or a large ligand, or was on Mo or a silicide.", "In all 26 whole reactions that were checked against tabulated enthalpies (of metal halides, carbonyls and RuO₄), all four methods put the way from the gaseous precursor to the film too far uphill, by a mean 1.6 to 1.9 eV a molecule (47% to 57% of the mean size). Their spread doesn't show this error, and how it's shared among the steps is unknown.", "That check is of clean faces. Among spectators only two values were checked, water's binding among O on Ru and CO's barrier to burning among O on Rh (with 0.44 of a layer, against the measured 0.5), and the mean absolute error was 0.18 eV (20% of the mean size) in rev-vdW-DF2, 0.33 (37%) in r²SCAN+rVV10, 0.18 (21%) in optB88-vdW and 0.27 (30%) in RPBE. These are too few for a pass.", "A lower arrangement may exist. A fragment that is no step's reactant has seldom had such a start.", "Of 161 random states and tops on covered faces, a search twice as long from another seed found one lower by over 0.1 eV for 29 (18%), by 1.12 eV at most, and only a higher one for 25. It found one for 1 of the 2 that had none.", "In 14 random cases with no spin in the narrower cells, VASP's r²SCAN+rVV10 gave the saddles' heights over their two ends within 0.008 eV of this program's on average (1.0% of their mean size), and 0.04 eV at worst."], "outcome": "The top is a saddle that was converged on DFT's forces, with a negative curvature along its mode. DFT relaxations from its two sides gave the structures before and after it. Those could stop at 0.05 eV/Å, so either may be a shelf and no true minimum.", "top_above_the_reactants_eV": {"covered": {"rev-vdW-DF2": 1.13, "r²SCAN+rVV10": 1.31, "optB88-vdW": 1.09, "RPBE": 0.8, "range": "0.51 eV, 47% of their mean size (0.22 eV without RPBE)"}, "clean": {"rev-vdW-DF2": 1.29, "r²SCAN+rVV10": 1.52, "optB88-vdW": 1.27, "RPBE": 0.84}}, "rise_of_the_top_from_the_clean_face_eV": {"rev-vdW-DF2": -0.03, "r²SCAN+rVV10": -0.09, "optB88-vdW": -0.1, "RPBE": 0.13, "range": "0.23 eV, of values near zero (0.07 eV without RPBE)", "signs": "differ, but only by RPBE's"}, "rates": {"about": "By transition-state theory, at kT/h over the highest in free energy of the top and the two sides, with no tunnelling, diffusion or count of equivalent paths. Where two fragments meet, a constant is per site, and is to be multiplied by both coverages. The adsorbate's atoms vibrate harmonically on a rigid slab, with imaginary modes and those under 50 cm⁻¹ raised to that, which understates the entropy of what is loosely bound. They leave out the layer's own vibrations and the entropy of its arrangements. The products apart have no energy here, so no rise to them is counted.", "°C": [200, 300, 400], "forward": {"rev-vdW-DF2_zero_point_change_to_the_top_eV": -0.12, "rev-vdW-DF2_prefactor_over_the_top_at_300_°C_per_s": "2.1e+13", "log10_rate_constant_per_s": {"rev-vdW-DF2": [2.4, 4.4, 5.8], "r²SCAN+rVV10": [0.5, 2.8, 4.4], "optB88-vdW": [2.9, 4.8, 6.1], "RPBE": [6.0, 7.3, 8.3], "range": [5.5, 4.5, 3.9], "range_without_RPBE": [2.4, 2.0, 1.7]}}}, "in_rev-vdW-DF2": {"apart": {"Ir(MeCp)(chd)*": "C to 1 Ir", "O*": "O to 3 Ir"}, "along_the_path": {"before": {"eV_against_the_top_on_the_structures_mesh": -0.73, "parting_C21–H23_Å": 1.1, "forming_H23–O29_Å": 2.39, "bonded": "O to 3 Ir"}, "top": {"eV_against_the_top_on_the_structures_mesh": 0.0, "parting_C21–H23_Å": 1.34, "forming_H23–O29_Å": 1.25, "bonded": "O to 2 Ir"}, "after": {"eV_against_the_top_on_the_structures_mesh": -1.22, "parting_C21–H23_Å": 3.44, "forming_H23–O29_Å": 0.98, "bonded": "O to 2 Ir"}}, "at_the_top": {"bonds_to_the_slab_Å": {"O29–Ir(s)": [2.1, 2.1]}, "own_bonds_Å": {"Ir1–C6": 2.24, "C2–C6": 1.49, "Ir1–C7": 2.23, "C6–C7": 1.44, "Ir1–C9": 2.21, "C7–C9": 1.44, "Ir1–C11": 2.19, "C9–C11": 1.43, "Ir1–C13": 2.2, "C6–C13": 1.45, "C11–C13": 1.44, "Ir1–C15": 2.15, "Ir1–C17": 2.16, "C15–C17": 1.43, "Ir1–C19": 2.17, "C17–C19": 1.44, "C19–C21": 1.45, "C21–H23": 1.34, "C21–C24": 1.53, "Ir1–C27": 2.19, "C15–C27": 1.44, "C24–C27": 1.52, "H23–O29": 1.25}, "bader_charge_e": 0.02, "bader_charges_e": {"Ir1": 0.56, "C2": 0.04, "C6": -0.04, "C7": -0.09, "C9": -0.09, "C11": -0.1, "C13": -0.1, "C15": -0.09, "C17": -0.08, "C19": -0.12, "C21": -0.1, "C24": 0.07, "C27": -0.09, "O29": -0.82}, "work_function_eV": {"the_layer_alone": 6.11, "with_it": 4.26}, "wavenumbers_cm-1": "1181i 21 26 42 45 58 64 91 116 143 171 179 220 238 288 306 342 343 357 376 391 412 476 530 557 564 586 598 613 624 792 817 820 838 843 854 864 874 898 900 904 909 934 965 968 995 1009 1014 1022 1028 1041 1058 1094 1109 1116 1183 1211 1217 1236 1270 1279 1321 1349 1350 1368 1371 1380 1404 1418 1432 1442 1445 1455 2815 2905 2940 2970 2998 2998 3030 3061 3079 3091 3112 3134 3140 3156", "to_the_nearest_spectators_Å": ["H5–O(l) 2.39", "H10–O(l) 2.74", "O29–O(l) 3.02"], "structure_Å": "Ir1 0.00 0.00 4.60; C2 1.20 3.13 4.59; H3 2.02 2.90 5.28; H4 0.90 4.18 4.75; H5 1.56 3.05 3.55; C6 0.03 2.23 4.81; C7 -0.96 1.86 3.84; H8 -0.94 2.15 2.78; C9 -1.95 1.04 4.47; H10 -2.80 0.59 3.96; C11 -1.58 0.88 5.84; H12 -2.13 0.31 6.59; C13 -0.36 1.61 6.06; H14 0.18 1.70 7.00; C15 1.87 -1.04 4.80; H16 2.71 -0.56 5.32; C17 1.63 -0.77 3.41; H18 2.27 -0.11 2.83; C19 0.39 -1.28 2.89; H20 0.01 -0.83 1.95; C21 -0.25 -2.48 3.37; H22 -1.34 -2.51 3.21; H23 0.05 -3.37 2.42; C24 0.28 -3.01 4.71; H25 -0.55 -3.45 5.28; H26 1.03 -3.80 4.56; C27 0.86 -1.83 5.46; H28 0.92 -1.90 6.54; O29 0.20 -4.16 1.46; Ir(s) -1.13 -3.73 -0.11; Ir(s) 1.56 -3.68 -0.08; O(l) 1.51 2.54 1.22; O(l) -2.50 0.27 1.26; O(l) 1.58 -6.83 1.22"}}, "notes": ["Some of the clean face's values are from a cell of another width."], "run_times": ["a search for a fragment's layers with the learned potential PET-MAD (179 atoms): 2,130 s on 16 vCPUs (AMD EPYC).", "anneals by molecular dynamics, and relaxations with a learned potential, and not DFT (158 atoms): 141 s on one shared H100.", "relaxations with a learned potential, and not DFT (158 atoms): 1 s on one shared H100.", "rev-vdW-DF2 relaxation of a slab in our DFT code, 4 runs (158 atoms): 162 to 243 s each on 16 vCPUs (AMD EPYC).", "a run of our DFT code that needed more memory, 3 runs (158 to 187 atoms): 204 to 324 s each on 16 vCPUs (AMD EPYC).", "rev-vdW-DF2 single point on a slab in our DFT code, with a search for lower electronic states, 3 runs (158 to 187 atoms): 683 to 893 s each on 32 vCPUs (AMD EPYC).", "a search for a fragment's poses with the learned potential PET-MAD (178 atoms): 1,003 s on 16 vCPUs (AMD EPYC).", "a search for a step's saddles with the learned potential PET-MAD, 3 runs (179 to 187 atoms): 1,975 to 6,018 s each on 16 vCPUs (AMD EPYC, Intel Xeon).", "a search for a fragment's poses among spectators with the learned potential PET-MAD (186 atoms): 926 s on 16 vCPUs (Intel Xeon).", "rev-vdW-DF2 search for a saddle and its ends in our DFT code, with the learned potential PET-MAD choosing the steps, 3 runs (187 atoms): 2,892 to 6,008 s each on 16 vCPUs (AMD EPYC, Intel Xeon).", "r²SCAN+rVV10 single point on a slab in our DFT code, with a search for lower electronic states, 2 runs (158 to 187 atoms): 733 to 999 s each on 16 vCPUs (AMD EPYC).", "optB88-vdW single point on a slab in our DFT code, with a search for lower electronic states, 2 runs (158 to 187 atoms): 217 to 619 s each on 16 vCPUs (AMD EPYC, Intel Xeon).", "RPBE single point on a slab in our DFT code, with a search for lower electronic states, 2 runs (158 to 187 atoms): 166 to 774 s each on 16 vCPUs (AMD EPYC, Intel Xeon).", "rev-vdW-DF2 single point on a slab in our DFT code, with a search for lower electronic states (158 atoms): 92 s on 16 vCPUs (AMD EPYC).", "rev-vdW-DF2 force constants of an adsorbate by finite differences in our DFT code, 5 runs (187 atoms): 2,353 to 4,043 s each on 16 vCPUs (AMD EPYC, Intel Xeon)."]}